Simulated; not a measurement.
{"formula": "WMo2Ga8", "space_group": "C2/m", "property": "plasma frequency and Fermi velocity", "method": {"name": "r²SCAN", "program": "The DFT code and BoltzTraP2 26.3.1", "known_error": "In our tests on 28 metals, its plasma frequencies missed the measured ones by 13% in the median and were mostly too high, most of all in the magnets Fe and FeSn, at 1.7 and 2.6 times the measured."}, "notes": ["BoltzTraP2 interpolated the bands from 2452 irreducible k-points. The sums over the Fermi surface are at 300 K, without spin–orbit coupling. The plasma frequency is Drude's, unscreened. All electrons are taken to have one mean free path λ, which isn't calculated. Correlations that make electrons heavier are left out."], "caution": "Some of these results are doubtful; see the notes after them.", "values": {"plasma_frequency_eV": 1.07, "rms_fermi_velocity_1e5_m_per_s": 3.22, "resistivity_times_mean_free_path_1e-16_ohm_m2": 152, "lowest_plasma_frequency_eV": 0.88, "highest_plasma_frequency_eV": 1.22, "resistivity_times_mean_free_path_along_best_axis_1e-16_ohm_m2": 123, "resistivity_times_mean_free_path_along_worst_axis_1e-16_ohm_m2": 216}, "structure": {"cell": {"a": 9.212, "b": 3.624, "c": 10.041, "beta": 99.3}, "sites": [["W", "2a", 0, 0, 0], ["Mo", "4i", 0.0952, 0, 0.6598], ["Ga", "4i", 0.1852, 0, 0.2791], ["Ga", "4i", 0.2726, 0, 0.9114], ["Ga", "4i", 0.3681, 0, 0.5416], ["Ga", "4i", 0.462, 0, 0.1792]], "relaxed_in": "r²SCAN", "starting_structure": "a calculated one from the Open Quantum Materials Database"}, "ground_state": {"method": "r²SCAN", "program": "dft", "energy_above_hull_meV_per_atom": 84, "magnetic_order": "none"}, "notes_on_the_results": {"notes": ["The plasma frequency is 1.22 eV at 12° from [101], 1.07 along b and 0.88 at 7° from [10−1], with a root mean square of 1.07. On their own k-mesh, these sums have 0.063 states per eV and atom at the Fermi level.", "The resistivity times λ is 123 × 10⁻¹⁶ Ω m² along b, 143 at 6° from [101] and 216 at 11° from [10−1], with a harmonic mean of 152.", "In this method it has few carriers, whose number rests on a slight overlap of the bands, so these figures are only rough."]}, "run_times": {"this_property": ["r²SCAN single point with band energies, 8 runs (11 atoms, 300 k-points): from 10 s (bands at 148 k-points) to 63 s (bands at 1,226 k-points) on 16 vCPUs (Intel Xeon), summing to 4.5 min.", "BoltzTraP2, band interpolation and Boltzmann transport, 4 runs (11 atoms): from 2 s (5 bands, 148 irreducible k-points) to 28 s (6 bands, 2,452 irreducible k-points) on 4 vCPUs (Intel Xeon), summing to 38 s.", "Together these used 74 vCPU-minutes."]}}